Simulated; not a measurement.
{"formula": "ScGeSe", "space_group": "P4/nmm", "property": "surface energy and work function", "of": {"face": "(1 0 1)", "termination": "Se, with Ge at 0.42 Å beneath it as cut"}, "method": {"name": "r²SCAN on a slab", "program": "dft", "known_error": "In our r²SCAN tests, work functions were 0.2 eV too low on average and up to 0.7 (37 faces of 16 crystals), and five elements' mean surface energies within 21% of measurement; compounds' are untested."}, "notes": ["The surface stress is rough: in our test on one face of a metal, it went from 0.8 to 1.9 N/m with the mesh and the thickness.", "The cut breaks 11.5 Sc–Se (2.74 Å), 5.8 Ge–Ge (2.62 Å), 5.8 Sc–Ge (3.05 Å) and 5.8 Sc–Sc (3.70 Å) bonds per nm², for the two new faces together.", "The slab is bare and stoichiometric. A learned potential (PET-OMat) chose its cut and starting positions, from which r²SCAN relaxed it. A reconstruction may have been missed, and no other thickness was tried."], "caution": "Some of these results are doubtful; see the notes after them.", "structure": {"origin_choice": 2, "cell": {"a": 3.699, "c": 8.605}, "sites": [["Sc", "2c", 0.25, 0.25, 0.2817], ["Ge", "2a", 0.75, 0.25, 0], ["Se", "2c", 0.25, 0.25, 0.6235]], "relaxed_in": "r²SCAN", "starting_structure": "a calculated one from the Alexandria database", "slab": {"atoms": 30, "thickness_A": 17.0, "surface_cell": {"a": 3.7, "b": 9.37, "gamma": 90.0}}}, "values": {"surface_energy_J_per_m2": 0.69, "work_function_eV": 4.67, "tensile_surface_stress_averaged_over_directions_N_per_m": -0.6, "outer_atoms_move_out_from_slab_middle_A": {"Se": 0.27}}, "ground_state": {"method": "r²SCAN", "program": "dft", "energy_above_hull_meV_per_atom": 140, "magnetic_order": "none"}, "notes_on_the_results": {"notes": ["Relaxing forms new Ge–Se bonds of 2.57 Å.", "The final run, on a finer mesh than the relaxation's, leaves forces of up to 0.08 eV/Å, so the moves are rough."]}, "run_times": {"this_property": ["The learned potential PET-OMat, first guess at the structure, which DFT may not use (6 atoms): 10 s on 4 vCPUs (Intel Xeon).", "The learned potential PET-OMat, screening and relaxations of candidate slabs, 3 runs (at most 112 atoms): from 54 s (1 face) to 99 s (12 faces) on 16 vCPUs (AMD EPYC), summing to 3.5 min.", "r²SCAN relaxation in a fixed cell (12 atoms, 100 k-points, cell with vacuum, 4 steps): 26 s on 4 vCPUs (AMD EPYC).", "r²SCAN relaxation in a fixed cell, 2 runs (30 atoms, 40 k-points, cell with vacuum, 7 steps): 47 to 67 s each on 16 vCPUs (AMD EPYC).", "r²SCAN single point, 4 runs: from 8 s to 33 s (both of those: 6 atoms, 1,800 k-points) on 4 vCPUs, summing to 1.7 min.", "r²SCAN single point, 2 runs (30 atoms, cell with vacuum): 40 s (75 k-points) and 42 s (90 k-points) on 16 vCPUs (AMD EPYC).", "Together these used 1.9 vCPU-hours.", "These runs were for 3 cuts of its faces together."]}}